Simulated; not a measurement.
{"formula": "LaBi3Cr4O12", "space_group": "Pm", "property": "lattice thermal conductivity", "of": {"temperature_K": 300}, "method": {"name": "harmonic phonons by finite displacements in r²SCAN+U", "program": "Our DFT code for the forces and phonopy 4.13 for the interpolation, with our own scripts for the force constants and sums", "known_error": "In our tests of r²SCAN, 11 of 136 crystals with a measured structure had an imaginary mode, and in 7 crystals whose lowest mode was at 20i to 73i cm⁻¹, VASP's lay within 9 cm⁻¹ of it."}, "notes": ["Wavevectors q are in the reciprocal axes of the conventional cell.", "The vibrations are calculated without spin–orbit coupling, which can shift them with such heavy atoms.", "The remaining notes are on the crystal's structure and ground state.", "In our tests on oxides, the gap in r²SCAN with a U missed measured ones by 0.5 eV on average, and was about as often too wide as too narrow.", "With spin–orbit coupling a gap in r²SCAN+U is usually too narrow, so it needn't be nearer the real one than the gap without.", "r²SCAN+U can choose the wrong magnetic order, or give one to a crystal that really has none."], "caution": "Some of these results are doubtful; see the notes after them.", "structure": {"cell": {"a": 5.436, "b": 7.759, "c": 5.552, "beta": 90.21}, "sites": [["La", "1a", -0.0012, 0, -0.0051], ["Bi", "1a", 0.4836, 0, 0.5036], ["Bi", "1b", 0.496, 0.5, 0.4106], ["Bi", "1b", 0.9814, 0.5, 0.9097], ["Cr", "2c", 0.4892, 0.251, 0.9578], ["Cr", "2c", 0.991, 0.2511, 0.4571], ["O", "1a", 0.5596, 0, 0.9348], ["O", "1a", 0.9052, 0, 0.4442], ["O", "1b", 0.0765, 0.5, 0.4778], ["O", "1b", 0.4045, 0.5, 0.9861], ["O", "2c", 0.1971, 0.2137, 0.7487], ["O", "2c", 0.2852, 0.2069, 0.2511], ["O", "2c", 0.6967, 0.2925, 0.6659], ["O", "2c", 0.7868, 0.2913, 0.1631]], "relaxed_in": "r²SCAN+U (U = 1 eV on Cr)", "starting_structure": "a guess, made by putting other elements into another crystal's structure, and relaxing or resizing it with learned potentials"}, "values": {"conductivity_W_per_m_K": null}, "ground_state": {"method": "r²SCAN+U", "program": "our DFT code", "energy_above_hull_meV_per_atom": 18, "magnetic_order": "antiferromagnetic"}, "notes_on_the_results": {"notes": ["No conductivity was calculated, since the Boltzmann equation needs every phonon to be real.", "There are imaginary modes at 1 of the 8 wavevectors that were calculated. The lowest calculated mode is 19i cm⁻¹ at q = (1/2, 1/2, 0). It has 73% of its kinetic energy on Bi and 22% on O. O moves furthest. So the crystal would probably distort at 0 K, unless zero-point motion prevents it. Heat can make such a structure stable, which harmonic phonons can't show."]}, "run_times": {"this_property": ["Our DFT code, r²SCAN+U single point, 291 runs (spin-polarised): from 10 s (20 atoms, 64 k-points) to 2.6 min (40 atoms, 32 k-points) on 16 vCPUs, summing to 5.2 h.", "Our DFT code, PBEsol+U single point (20 atoms, 36 k-points, spin-polarised): 31 s on 4 vCPUs (Intel Xeon).", "Our DFT code, PBEsol+U single point (20 atoms, 180 k-points, spin-polarised): 41 s on 16 vCPUs (Intel Xeon).", "Our DFT code, PBEsol+U relaxation (20 atoms, 36 k-points, spin-polarised, 5 steps): 33 s on 16 vCPUs (Intel Xeon).", "Our DFT code, PBEsol+U single point with band energies, 3 runs (20 atoms, 180 k-points, spin-polarised): from 27 s (bands at 98 k-points) to 82 s (bands at 154 k-points) on 16 vCPUs, summing to 3.1 min.", "Our DFT code, PBEsol+U DFPT permittivity and Born charges with their ground state (20 atoms, 72 k-points, further k-points of its own for the field's response, spin-polarised): 92 s on 16 vCPUs (AMD EPYC).", "phonopy, phonon spectrum and thermal properties from given force constants (20 atoms): 7 s on 4 vCPUs (AMD EPYC).", "phonopy, phonon density of states from given force constants (20 atoms): 3 s on 4 vCPUs (AMD EPYC).", "Together these used 84 vCPU-hours."]}}